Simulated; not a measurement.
{"material": "amorphous SiO₂/largely crystalline HfO₂ with an oxide layer of 75% Dy and 25% B", "family": "dipole layers between amorphous silica and largely crystalline hafnia", "design": {"dopant": "Dy", "codopant": "B", "share": 25}, "added_cations_1e14_per_cm2": {"B": 1.81, "Dy": 5.44}, "method": "Learned potentials made this structure. NEP89 quenched the two films, and PET-MAD relaxed them, and then, with every mass set to 25 u, melted the middle of the stack at 5000 K, held it at 3200 K for 4.5 ps, cooled it to 1400 K in 9 ps and then to 100 K, and relaxed it. r²SCAN in our DFT code at 500 eV (PAW, Γ point, dipole correction) then relaxed it for up to 12 steps, towards 0.12 eV/Å. Atoms tagged 0 stayed where the potentials put them, and those tagged 2 moved as one body. The undoped stacks' and crystalline oxides' values were calculated beforehand in our DFT code, with the same PAW files. A threshold shift is the vacuum step of a blank, which is the same stack with a layer of HfO₂, less this stack's. The learned potential is poor for open 4f shells, so it melted Y in place of Dy, and only the DFT relaxation tells the two apart. There Dy is trivalent, with its 4f electrons held in the core, so their levels are left out of the gap.", "check_against_measurements": "This method missed its check: for six elements, differences between mean shifts were 0.32 V off, where 0.25 was allowed and predicting no change gives 0.44. That supports a large change's direction, and not its size. The other quantities are unchecked. No measured shift was compared for B. Measured with Dy alone, in other stacks: about −0.25 V from a 1 nm cap, of which an unknown share reached the interface (Van Elshocht et al., Journal of Vacuum Science and Technology B 27, 209, 2009).", "limits": "There is no silicon channel, gate metal or fixed charge, and the layer was put at the interface by hand. The potentials have no explicit long-range electrostatics. PET-MAD's energies favour large dipoles more than r²SCAN's do, so it probably exaggerates differences between layers. The slab's free faces can set its gap. The melt's height is fixed by an assumed volume for each oxide, which the added thickness mostly repeats.", "note": "This is one small glass. Its step scatters from glass to glass by 0.6 to 1.2 V, depending on the layer, so only the mean of many is a prediction. A state's shares are as our DFT code divides it among the atoms, and another division would give other shares.", "caution": "Some of these results are doubtful; see the notes after them.", "zero_of_the_shifts": "The blank only adds HfO₂ to HfO₂, which should shift nothing, yet its vacuum step lies 0.26 ± 0.05 V from that of the stack with no layer, for an unknown cause. So the zero of these shifts is unsure by about that much, and those from the blank were mostly more negative than the measured ones. This layer's mean shift is negative from the blank and positive from the stack with no layer, so the calculation doesn't show which way it moves a threshold.", "threshold_shift_of_all_cells_V": {"mean": -0.259, "standard_error": 0.069, "cells": 128, "mean_from_the_stack_with_no_layer": 0.006}, "r2SCAN": {"vacuum_step_hafnia_less_silica_eV": -2.207, "slab_gap_eV": 3.554, "highest_filled_state_shares": {"Si": 0.04, "O": 0.95, "Hf": 0.0, "Dy": 0.01, "B": 0.0}, "lowest_empty_state_shares": {"Si": 0.0, "O": 0.39, "Hf": 0.6, "Dy": 0.0, "B": 0.0}, "threshold_shift_V": 0.606, "largest_force_left_eV_per_angstrom": 0.046, "dopants": {"B": {"effective_coordination_number": 2.93, "oxygen_bond_angstrom": 1.367, "share_of_its_oxygens_on_Si": 0.33, "share_of_its_oxygens_on_Hf": 0.33}, "Dy": {"effective_coordination_number": 5.2, "oxygen_bond_angstrom": 2.256, "share_of_its_oxygens_on_Si": 0.36, "share_of_its_oxygens_on_Hf": 0.6}}, "Si_O_Si_bridges": 43, "oxygens_on_one_Si": 10, "O_O_bonds": 0}, "structure_from_the_learned_potentials": {"cell_angstrom": [10.5, 10.5, 29.0], "elements": "Si Si Si Si O Si O O O O O O O O Si O Si O O O O Si Si O Si O Si Si O Si O Si O O Si O O Si Si O Si O O O Si O Si O O O O O O O O Si O O O Si O O O O O O Si O O O Si O O O O Hf Hf Hf O O Hf O Hf O Hf O O Hf O O Hf Hf O O Hf Hf O O Hf Hf O O O O Hf O O Hf O Hf O O Hf O O O O O O O Hf O O O O Hf Hf O O O O O Hf Hf O O O O O O O O Hf Hf Dy O Dy O O Dy O O B Dy O O Dy O B Dy O O O O", "tags": "10110101010010101001100110010000001010010001110011011111001011010101111012222222211112211112212111111122111221212121221211121121221112221212222211111111111111111111", "positions_angstrom": [[3.434, 0.062, 11.87], [0.029, 0.477, 6.201], [5.581, 2.052, 11.532], [1.33, 1.091, 9.863], [0.359, 4.674, 5.561], [9.551, 2.736, 11.019], [9.82, 3.483, 7.584], [9.078, 1.328, 11.676], [0.684, 6.24, 7.771], [6.634, 0.868, 11.169], [0.181, 1.954, 5.549], [3.672, 9.9, 7.853], [9.612, 7.694, 10.033], [10.15, 7.222, 5.572], [4.451, 4.059, 9.429], [7.643, 7.976, 5.65], [10.189, 6.41, 9.118], [6.54, 6.491, 7.448], [8.519, 3.264, 5.281], [3.981, 9.711, 10.587], [10.498, 7.568, 12.567], [5.299, 6.483, 8.46], [2.772, 0.63, 7.251], [6.5, 2.908, 18.394], [8.1, 0.18, 11.087], [7.267, 3.893, 7.503], [9.726, 9.904, 8.722], [2.405, 6.197, 10.356], [4.418, 3.445, 7.952], [9.18, 8.419, 6.077], [9.658, 9.838, 5.401], [4.358, 3.107, 6.382], [4.987, 6.878, 5.37], [2.139, 1.494, 8.479], [7.951, 6.279, 13.657], [1.559, 10.446, 6.409], [3.311, 9.713, 13.256], [0.732, 6.16, 6.141], [6.57, 6.749, 5.86], [5.179, 7.995, 9.04], [3.713, 6.039, 6.032], [9.44, 8.628, 7.696], [3.912, 6.239, 7.636], [4.887, 2.766, 10.266], [3.805, 8.847, 9.226], [2.595, 6.217, 11.928], [8.556, 4.02, 8.458], [9.779, 0.637, 7.645], [4.404, 1.292, 12.314], [8.065, 6.816, 12.152], [2.232, 6.563, 5.64], [0.405, 2.374, 10.186], [5.529, 5.294, 9.525], [8.459, 9.319, 11.888], [8.474, 3.231, 9.87], [9.241, 7.898, 11.661], [7.074, 5.351, 5.21], [8.817, 5.601, 8.781], [9.724, 3.772, 12.231], [9.993, 3.36, 5.972], [0.757, 5.795, 10.218], [2.124, 0.793, 11.241], [3.708, 4.437, 5.684], [0.58, 10.134, 9.582], [3.584, 1.677, 6.293], [3.471, 9.051, 15.944], [7.146, 3.866, 5.878], [3.059, 4.796, 9.788], [2.691, 7.641, 9.565], [8.393, 10.277, 9.551], [3.612, 10.277, 14.809], [5.812, 2.971, 5.648], [7.38, 8.247, 19.929], [0.688, 6.616, 23.737], [7.691, 6.615, 23.73], [4.191, 10.497, 22.26], [5.94, 2.661, 23.36], [7.69, 10.499, 22.261], [5.94, 4.132, 21.968], [9.443, 6.66, 21.775], [9.44, 2.661, 23.367], [7.67, 7.278, 14.937], [4.17, 9.373, 18.048], [0.875, 2.746, 19.913], [0.754, 9.458, 18.103], [5.942, 6.659, 21.774], [9.441, 4.132, 21.976], [4.279, 4.052, 18.254], [5.845, 5.449, 18.061], [4.191, 5.533, 20.107], [9.375, 6.645, 16.194], [7.691, 5.246, 22.257], [7.686, 3.809, 23.788], [0.786, 5.52, 19.981], [0.691, 5.248, 22.263], [7.731, 4.515, 18.267], [4.247, 2.694, 19.728], [0.215, 8.199, 19.504], [0.826, 4.2, 18.393], [2.504, 1.528, 19.609], [4.182, 0.188, 20.1], [0.101, 8.262, 16.532], [2.437, 1.412, 21.778], [2.439, 9.385, 21.976], [9.653, 1.588, 19.72], [0.673, 0.221, 20.086], [2.475, 0.893, 15.077], [0.688, 10.499, 22.263], [5.942, 1.409, 21.777], [5.826, 6.999, 19.549], [2.437, 6.663, 21.779], [9.338, 3.409, 18.734], [4.19, 5.247, 22.259], [4.589, 3.266, 16.443], [4.192, 6.614, 23.733], [8.586, 6.601, 18.012], [9.44, 9.383, 21.971], [4.191, 3.806, 23.786], [4.165, 8.099, 19.789], [5.941, 9.381, 21.97], [5.88, 1.349, 19.6], [7.786, 0.745, 20.044], [7.673, 5.525, 20.118], [0.69, 1.366, 23.738], [0.407, 5.468, 16.73], [9.013, 7.259, 19.858], [2.44, 2.661, 23.363], [9.389, 5.668, 14.219], [7.689, 9.057, 23.788], [0.687, 9.059, 23.788], [2.361, 8.088, 18.092], [2.426, 2.988, 17.967], [2.531, 6.755, 19.669], [2.439, 7.911, 23.364], [4.191, 9.056, 23.787], [0.691, 3.809, 23.79], [2.671, 5.47, 18.069], [7.691, 1.366, 23.737], [2.425, 0.154, 18.108], [4.19, 1.364, 23.732], [2.44, 4.133, 21.974], [9.44, 1.412, 21.781], [5.941, 7.909, 23.36], [9.439, 7.91, 23.361], [2.426, 2.876, 15.61], [5.549, 0.372, 17.875], [2.269, 6.991, 16.192], [1.147, 4.027, 14.304], [5.53, 7.919, 17.639], [5.836, 6.392, 16.0], [7.229, 2.957, 14.382], [8.602, 1.681, 16.147], [9.765, 1.624, 16.804], [9.477, 3.457, 14.778], [6.125, 3.349, 12.341], [8.126, 4.787, 16.35], [6.249, 1.763, 16.092], [0.239, 2.574, 16.524], [6.688, 3.791, 13.486], [0.702, 5.457, 12.645], [9.986, 0.675, 17.83], [5.087, 0.414, 14.995], [3.902, 5.994, 15.493], [6.725, 5.19, 13.738]]}, "structure_after_r2SCAN": {"cell_angstrom": [10.5, 10.5, 29.0], "elements": "Si Si Si Si O Si O O O O O O O O Si O Si O O O O Si Si O Si O Si Si O Si O Si O O Si O O Si Si O Si O O O Si O Si O O O O O O O O Si O O O Si O O O O O O Si O O O Si O O O O Hf Hf Hf O O Hf O Hf O Hf O O Hf O O Hf Hf O O Hf Hf O O Hf Hf O O O O Hf O O Hf O Hf O O Hf O O O O O O O Hf O O O O Hf Hf O O O O O Hf Hf O O O O O O O O Hf Hf Dy O Dy O O Dy O O B Dy O O Dy O B Dy O O O O", "tags": "10110101010010101001100110010000001010010001110011011111001011010101111012222222211112211112212111111122111221212121221211121121221112221212222211111111111111111111", "positions_angstrom": [[3.416, 0.052, 11.809], [0.029, 0.477, 6.201], [5.533, 2.034, 11.483], [1.318, 1.093, 9.847], [0.359, 4.674, 5.561], [9.532, 2.721, 10.986], [9.82, 3.483, 7.584], [9.056, 1.326, 11.664], [0.684, 6.24, 7.771], [6.612, 0.861, 11.162], [0.181, 1.954, 5.549], [3.672, 9.9, 7.853], [9.645, 7.733, 9.988], [10.15, 7.222, 5.572], [4.432, 4.058, 9.419], [7.643, 7.976, 5.65], [10.19, 6.42, 9.096], [6.54, 6.491, 7.448], [8.519, 3.264, 5.281], [3.984, 9.756, 10.517], [10.489, 7.578, 12.536], [5.299, 6.483, 8.46], [2.772, 0.63, 7.251], [6.51, 2.817, 18.144], [8.079, 0.177, 11.076], [7.267, 3.893, 7.503], [9.726, 9.904, 8.722], [2.412, 6.212, 10.324], [4.418, 3.445, 7.952], [9.18, 8.419, 6.077], [9.658, 9.838, 5.401], [4.358, 3.107, 6.382], [4.987, 6.878, 5.37], [2.139, 1.494, 8.479], [7.972, 6.262, 13.503], [1.559, 10.446, 6.409], [3.316, 9.616, 13.127], [0.732, 6.16, 6.141], [6.57, 6.749, 5.86], [5.183, 7.993, 9.045], [3.713, 6.039, 6.032], [9.44, 8.628, 7.696], [3.912, 6.239, 7.636], [4.83, 2.724, 10.218], [3.81, 8.848, 9.192], [2.611, 6.232, 11.893], [8.556, 4.02, 8.458], [9.779, 0.637, 7.645], [4.367, 1.284, 12.291], [8.09, 6.789, 11.999], [2.232, 6.563, 5.64], [0.384, 2.37, 10.158], [5.512, 5.29, 9.529], [8.448, 9.316, 11.874], [8.446, 3.223, 9.862], [9.257, 7.916, 11.604], [7.074, 5.351, 5.21], [8.817, 5.601, 8.781], [9.718, 3.756, 12.195], [9.993, 3.36, 5.972], [0.758, 5.81, 10.198], [2.097, 0.803, 11.235], [3.708, 4.437, 5.684], [0.577, 10.133, 9.583], [3.584, 1.677, 6.293], [3.487, 8.926, 15.785], [7.146, 3.866, 5.878], [3.038, 4.796, 9.767], [2.688, 7.654, 9.538], [8.388, 10.284, 9.543], [3.608, 10.164, 14.673], [5.812, 2.971, 5.648], [7.412, 8.15, 19.75], [0.704, 6.517, 23.493], [7.708, 6.517, 23.486], [4.207, 10.398, 22.015], [5.956, 2.562, 23.116], [7.707, 10.4, 22.017], [5.957, 4.033, 21.723], [9.459, 6.562, 21.53], [9.456, 2.562, 23.122], [7.698, 7.278, 14.763], [4.188, 9.28, 17.864], [0.886, 2.649, 19.68], [0.784, 9.377, 17.886], [5.958, 6.561, 21.53], [9.457, 4.033, 21.732], [4.296, 3.957, 17.994], [5.857, 5.362, 17.826], [4.212, 5.427, 19.868], [9.383, 6.629, 16.006], [7.707, 5.148, 22.013], [7.703, 3.71, 23.543], [0.79, 5.429, 19.748], [0.707, 5.15, 22.018], [7.737, 4.429, 18.027], [4.266, 2.6, 19.475], [0.218, 8.115, 19.276], [0.827, 4.099, 18.162], [2.524, 1.449, 19.37], [4.202, 0.093, 19.86], [0.119, 8.208, 16.323], [2.453, 1.313, 21.533], [2.456, 9.286, 21.732], [9.665, 1.492, 19.477], [0.69, 0.128, 19.848], [2.456, 0.765, 14.934], [0.705, 10.4, 22.019], [5.958, 1.31, 21.533], [5.854, 6.902, 19.331], [2.453, 6.564, 21.535], [9.335, 3.312, 18.512], [4.207, 5.149, 22.014], [4.6, 3.131, 16.211], [4.208, 6.515, 23.488], [8.512, 6.548, 17.781], [9.456, 9.284, 21.727], [4.208, 3.708, 23.541], [4.184, 7.993, 19.586], [5.958, 9.282, 21.726], [5.902, 1.261, 19.352], [7.802, 0.659, 19.808], [7.691, 5.422, 19.883], [0.706, 1.268, 23.493], [0.377, 5.42, 16.585], [9.032, 7.16, 19.618], [2.456, 2.562, 23.119], [9.4, 5.645, 14.073], [7.705, 8.959, 23.543], [0.704, 8.96, 23.544], [2.371, 7.993, 17.888], [2.442, 2.903, 17.737], [2.551, 6.652, 19.434], [2.455, 7.812, 23.12], [4.207, 8.957, 23.542], [0.707, 3.71, 23.546], [2.68, 5.378, 17.836], [7.707, 1.267, 23.492], [2.452, 0.071, 17.887], [4.206, 1.266, 23.488], [2.457, 4.035, 21.73], [9.456, 1.313, 21.536], [5.957, 7.811, 23.116], [9.456, 7.811, 23.116], [2.452, 2.776, 15.389], [5.58, 0.271, 17.657], [2.273, 6.85, 15.999], [1.182, 4.047, 14.196], [5.58, 7.858, 17.462], [5.874, 6.376, 15.818], [7.23, 2.919, 14.218], [8.633, 1.579, 15.902], [9.789, 1.532, 16.568], [9.478, 3.417, 14.604], [6.039, 3.371, 12.25], [8.15, 4.713, 16.132], [6.284, 1.654, 15.876], [0.256, 2.498, 16.312], [6.672, 3.78, 13.363], [0.712, 5.454, 12.559], [10.013, 0.584, 17.591], [5.088, 0.286, 14.846], [3.955, 5.892, 15.357], [6.753, 5.175, 13.612]]}, "notes_on_the_results": {"known_limit": "Where our DFT code holds a lanthanide's 4f shell in the core, it uses pslibrary's PAW files with an added f projector. That projector was set by agreement with VASP, so a repeat in VASP isn't wholly independent. "}, "run_times": ["melt and quench of 2 cells with the learned potential PET-MAD, 64 runs (164 atoms): 3,274 to 5,510 s each on 4 vCPUs (AMD EPYC).", "r²SCAN relaxation in our DFT code, 128 runs (164 atoms): 138 to 979 s each on 16 vCPUs (AMD EPYC, Intel Xeon).", "HSE06 single point in our DFT code, 4 runs (164 atoms): 504 to 807 s each on 16 vCPUs (AMD EPYC)."]}